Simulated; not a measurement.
{"material": "amorphous Al₀.₅In₀.₅O₁.₂₉N₀.₁₄ on GaN", "family": "amorphous insulators on GaN and silicon carbide", "design": {"channel": "GaN", "host": "Al", "guest": "In", "share": 0.5, "nitrogen": 0.1}, "what": "band alignment of amorphous Al₀.₅In₀.₅O₁.₂₉N₀.₁₄ on GaN(0001)", "method": "The line-up is the mean of 10 stacks in r²SCAN, and the insulator's edges are the median of 5 vibrating cells in dielectric-dependent PBE0. All were quenched with the learned potential PET-MAD. The channel's edges are HSE06's, with spin–orbit coupling. The code is our DFT code, but for the channel's lattice and spin–orbit shift and the permittivity, which are VASP's. The interfaces are abrupt, with no interlayer. A stack has a gap if r²SCAN gives it over 0.3 eV at its one k-point. The others are averaged in, and the barriers are unsound if they are the majority. VASP is version 6.6.1, in our patched build r9 for the channel, and its unpatched build for the permittivity. Stacks and cells of the glass are tested by their structures, with limits of our own, and those that fail are left out of the means. A stack fails if no chain of bonds leads through its insulator, if it holds a molecule of N₂, or if it partly crystallised. A cell of the glass fails for either of the last two reasons, and also counts as partly crystallised if neighbouring cations' bond-order vectors q₆ overlap by over 0.5 on average. One with a bond between two anions is also run in r²SCAN on 2×2×2 k-points, and fails unless it has a gap of at least 0.5 eV there. Any that fail several tests are counted under only one. The method's own check against measurements was made without these tests. The optical permittivity is from r²SCAN in VASP.", "check_against_measurements": {"summary": "Barriers for holes were compared with 18 photoemission values from three groups, mostly of simple oxides on GaN. A change of insulator within one group's values was 0.63 eV off, against 1.03 eV for predicting no change, but among the metal oxides alone it was hardly better than predicting no change. Barriers for electrons failed the same check (1.6 eV off, no better than no change), and oxynitrides, the interface's own dipole and the other properties are unchecked.", "properties": {"barrier for holes": {"bar": "missed, with an error in a change of 0.63 eV, where 0.5 was allowed and predicting no change gives 1.03", "least_change_taken_as_resolved": "0.65 eV"}}, "failed": {"barrier for electrons": "an error in a change of 1.63 eV, against a bar of 0.50 and 1.60 for predicting no change"}}, "known_limit": "Against 12 measured cases on GaN and SiC, ten of this method's conduction edges were within about 0.8 eV, as often high as low. MgO's was about 3 eV too low, and that of an oxide of Al and Ti 1.5 eV too high. So a change in the barrier for electrons between insulators was no better than predicting none.", "caveats": ["By our own rule, a cell is partly crystallised if its cations' strongest Bragg peak is over half a perfect crystal's. Glassy ones have 0.15 to 0.4 of it, and some lie between.", "The hybrid's gaps of these glasses can miss those of real films by about 2 eV either way. Silica's is 9.9 eV against a measured 8.9 (Afanas'ev and Stesmans, 2000), and MgO's barriers on GaN are 2.3 eV for holes and 0.1 for electrons, against a measured 1.2 and 2.8 (Supardan and colleagues, 2019)."], "against_photoemission": "This very pair wasn't compared. In the check's Al₂O₃ on GaN, the insulator's conduction edge over the channel's valence edge is 0.13 eV above the median of 3 series of measurements (whose values span 0.8 eV), and the barrier for holes is within 0.1 eV of the median of 2 series of measurements (whose values span 0.8 eV). In the check's Al₀.₆₄Ti₀.₃₆O₁.₆₈ on GaN, the insulator's conduction edge over the channel's valence edge is 1.55 eV above one group's measured value, and the barrier for holes is 0.66 eV above one group's measured value. Nitrogen moves the valence edge, and this design may miss by another amount.", "percent_of_stacks_with_a_gap": 100.0, "channel_gap_ev": 3.154, "values": {"electron_barrier_ev": -0.494, "hole_barrier_ev": 0.758, "insulator_gap_ev": 3.418, "density_g_cm3": 4.949, "optical_permittivity": 3.817}, "standard_errors_of_sampling": {"electron_barrier_ev": 0.082, "hole_barrier_ev": 0.11, "insulator_gap_ev": 0.102, "density_g_cm3": 0.045, "optical_permittivity": 0.032}, "tests_of_the_structures": {"stacks": {"calculated": 10, "passed": 10}, "cells_of_the_glass": {"calculated": 6, "passed": 5, "with_too_small_a_gap": 1}}, "definitions": "The barrier for holes is the channel's valence edge less the insulator's, and that for electrons is the insulator's conduction edge less the channel's. By our own rule, the glass's valence edge passes over one filled level for every 20 anions, which in oxides usually puts it 0.2 to 0.7 eV under the highest, and with nitrogen can put it further. Its conduction edge passes over up to as many empty levels that are spread over fewer than ten atoms.", "run_times": ["r²SCAN and HSE06 on the channel's crystal in our DFT code (4 atoms): 11 s on 16 vCPUs (Intel Xeon).", "melt, quench and vibrations of the glass with PET-MAD, 6 runs (121 atoms): 1,070 to 2,894 s each on 4 vCPUs (AMD EPYC, Intel Xeon).", "r²SCAN relaxation of the glass in our DFT code, 6 runs (121 atoms): 257 to 461 s each on 16 vCPUs (Intel Xeon).", "levels of the glass in our DFT code, once with HSE06 and twice with dielectric-dependent PBE0, 6 runs (121 atoms): 355 to 848 s each on 16 vCPUs (Intel Xeon).", "melt and quench of the insulator on the channel with PET-MAD, 10 runs (303 atoms): 591 to 1,480 s each on 16 vCPUs (AMD EPYC, Intel Xeon).", "r²SCAN relaxation of the stack in our DFT code, 10 runs (393 atoms): 342 to 1,116 s each on 16 vCPUs (Intel Xeon).", "r²SCAN bands of the glass on 2×2×2 k-points in our DFT code (121 atoms): 26 s on 16 vCPUs (AMD EPYC)."]}